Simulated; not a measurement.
{"formula": "PtAg2Au6", "space_group": "C2/m", "property": "Bader charges", "method": {"name": "r²SCAN, with Bader's analysis of the density", "program": "our DFT code", "known_error": "In our tests on over 100 crystals, our DFT code's and VASP's mean charges of an element differed by 0.01 e in the median, and by about 0.3 e at most, in perchlorates, where our DFT code's match a calculation with all the electrons."}, "notes": ["Sites are numbered by element in the order of the structure's list, and are given only where an element's atoms differ by 0.05 e or more.", "A Bader charge is not an oxidation state: in a salt it's usually smaller, and in an alloy it also counts how the atoms share the space.", "Our own script averages the atoms' charges, and gives any maximum of the density on a bond between two like atoms of a non-metal or metalloid to those atoms.", "Electrons between the atoms, as in an electride, count as an atom's unless the density has a maximum there.", "The values leave out spin–orbit coupling."], "structure": {"cell": {"a": 8.663, "b": 4.898, "c": 7.497, "beta": 101.02}, "sites": [["Pt", "2a", 0, 0, 0], ["Ag", "4i", 0.2223, 0, 0.3338], ["Au", "4i", 0.1084, 0, 0.6686], ["Au", "4i", 0.333, 0, 0.9975], ["Au", "4i", 0.4442, 0, 0.6657]], "relaxed_in": "r²SCAN", "starting_structure": "a calculated one from the Alexandria database"}, "values": {"mean_charges_e": {"Pt": -0.17, "Ag": 0.29, "Au": -0.07}, "charges_of_unlike_sites_e": {"Au1": -0.09, "Au2": -0.03, "Au3": -0.09}, "mean_basin_volumes_Å3": {"Pt": 18.1, "Ag": 15.2, "Au": 17.9}}, "ground_state": {"method": "r²SCAN", "program": "our DFT code", "energy_above_hull_meV_per_atom": 45, "magnetic_order": "none"}, "run_times": {"this_property": ["Our DFT code, r²SCAN single point with Bader charges (9 atoms, 600 k-points): 16 s on 16 vCPUs (Intel Xeon)."]}}